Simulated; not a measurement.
{"formula": "SrPd5As3", "space_group": "Cmcm", "property": "orbital make-up of the electronic states", "method": {"name": "r²SCAN, with Löwdin's projections of the states", "program": "our DFT code", "known_error": "In our tests on 61 crystals, our DFT code and VASP agreed within 0.05 eV on a centre and 1 point on a share nine times in ten, but another choice of orbitals often changes a share by 10 to 60% of itself, and typically moves a centre by 0.1 eV, or by 0.3 for an early metal's d and 0.7 for a metal's p."}, "notes": ["Our DFT code projects the states on free atoms' orbitals, made orthogonal by Löwdin's method, and our own script averages over energy, so counts and shares are approximate.", "A shell's centre is the mean energy of the middle 80% of its filled states, over all its element's atoms, and its marks are the means around their 10% and 90% points. Its count includes its share of the bonds, so a formally empty shell has one too.", "Energies are from the Fermi level, and states are counted down to −12 eV, or −17 for As 4s and As 4p. A shell may have gaps between its marks, so its centre is a mean and needn't be a level. Weight in a distant band can pull a mark far out, and the centre too.", "Densities of states are of both spins, and are converged to about 5%, except beside narrow peaks and in dips. Those at the Fermi level are averaged over about 0.1 eV, so beside a steep edge they take in its tail.", "The rest of the states lies in shells that aren't named, such as most elements' outer s, or in no orbital, as between the atoms. Most metals' empty p shells aren't projected on, so their neighbours' counts and shares take in part of that weight.", "The empty d shell of Sr is projected on for the shares, and not for the counts.", "The d shell of Sr is wide enough to take in part of the neighbours' states, so its weight at the Fermi level can be too high."], "values": {"filled_shells": {"Pd 4d": {"electrons_per_atom": 9.2, "centre_eV": -3.38, "lower_mark_eV": -5.5, "upper_mark_eV": -1.6}, "As 4s": {"electrons_per_atom": 1.7, "centre_eV": -11.86, "lower_mark_eV": -12.9, "upper_mark_eV": -5.4}, "As 4p": {"electrons_per_atom": 3.7, "centre_eV": -4.2, "lower_mark_eV": -6.4, "upper_mark_eV": -0.8}}, "states_at_the_fermi_level_per_eV_per_atom": 0.38, "mean_states_per_eV_per_atom_in_ranges_from_the_fermi_level": {"−1.5 to 0 eV": 0.48, "−0.3 to 0 eV": 0.4, "0 to 0.3 eV": 0.47, "0 to 1.5 eV": 0.41}, "shares_at_the_fermi_level_percent": {"Pd 4d": 44, "As 4p": 38, "Sr 4d": 7, "As 4s": 3, "the rest": 8}, "states_at_the_fermi_level_per_eV_per_atom_of_its_element": {"Sr 4d": 0.24, "Pd 4d": 0.29, "As 4s": 0.037, "As 4p": 0.43}}, "structure": {"cell": {"a": 3.955, "b": 13.101, "c": 12.866}, "sites": [["Sr", "4c", 0, 0.1527, 0.25], ["Pd", "4a", 0, 0, 0], ["Pd", "8f", 0, 0.2035, 0.5723], ["Pd", "8f", 0, 0.4453, 0.1453], ["As", "4c", 0, 0.8773, 0.25], ["As", "8f", 0, 0.3837, 0.5433]], "relaxed_in": "r²SCAN", "starting_structure": "a calculated one from the Alexandria database"}, "ground_state": {"method": "r²SCAN", "program": "our DFT code", "energy_above_hull_meV_per_atom": 14, "magnetic_order": "none"}, "notes_on_the_results": {"notes": ["Within 1.5 eV of the Fermi level the density of states, per eV and atom and averaged over about 0.1 eV, is highest (0.81) at the lower end of that range. Within 1.5 eV of the Fermi level it is lowest (0.30) at +1.20 eV."]}, "run_times": {"this_property": ["Our DFT code, r²SCAN single point with density of states, 2 runs (18 atoms, 243 k-points, 1,445-point k-mesh for the density of states): 63 to 83 s each on 16 vCPUs (AMD EPYC).", "Of these, the runs added for the analysis of the shells (methods run: r²SCAN) used 22 vCPU-minutes.", "Of these, the runs added for the analysis of the Fermi level (methods run: r²SCAN) used 17 vCPU-minutes.", "A calculation may also rest on runs that weren't added for it."]}}